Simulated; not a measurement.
{"series": "The resistance that guests add to the Σ9 (221)[1-10] symmetric tilt boundary of W (bcc)", "what_changes": "the guest", "about": "These values are gathered from the members' own records, and the series may have further members that aren't given here. A pair of members is compared in the methods that have both. The methods disagree on it if two put it in opposite orders, each by more than any stated margin, and it's otherwise too close to tell if one is within that margin. Signs are counted likewise. A percentage is null where the mean size is within the margin. Agreement between methods doesn't show that they're right.", "quantities": [{"quantity": "the added specific resistance at 1.11 guests per nm², in fΩ m²", "methods_and_checks": [{"for": ["B", "Cl", "O", "Si", "Ti"], "about": "Landauer transmission from plane-wave DFT, in r²SCAN, PBEsol, LAK (the meta-GGA of Lebeda, Aschebrock and Kümmel) and PBEsol+SOC (with spin–orbit coupling), across one flat, ordered boundary that r²SCAN relaxed from potentials' proposals. The resistance leaves out the perfect crystals' ballistic one. We found no usable measurement of what a known amount of an impurity adds to a boundary's resistance. On elemental metals' clean boundaries this method missed its lab check, as in earlier studies, since real polycrystals resisted up to several times as much. The guests are an ordered array, relaxed from the lowest site that a dilute search found."}, {"for": ["H"], "about": "Landauer transmission from plane-wave DFT, in r²SCAN, PBEsol and LAK (the meta-GGA of Lebeda, Aschebrock and Kümmel), across one flat, ordered boundary that r²SCAN relaxed from potentials' proposals. The resistance leaves out the perfect crystals' ballistic one. We found no usable measurement of what a known amount of an impurity adds to a boundary's resistance. On elemental metals' clean boundaries this method missed its lab check, as in earlier studies, since real polycrystals resisted up to several times as much. The guests are an ordered array, relaxed from the lowest site that a dilute search found."}], "members": [{"member": "B", "note": "The clean boundary has 1.84 fΩ m² in r²SCAN. In r²SCAN and PBEsol and LAK and PBEsol+SOC this cell or the clean one lacks the second, refined self-consistent run, so their difference is less sure. In the transmission's longer slab r²SCAN leaves a force of 0.15 eV/Å on a relaxed atom.", "r²SCAN": 0.17, "PBEsol": 0.12, "LAK": 0.19, "PBEsol+SOC": 0.18}, {"member": "Cl", "note": "The clean boundary has 1.84 fΩ m² in r²SCAN. In r²SCAN and PBEsol and LAK and PBEsol+SOC this cell or the clean one lacks the second, refined self-consistent run, so their difference is less sure. In the transmission's longer slab r²SCAN leaves a force of 0.15 eV/Å on a relaxed atom.", "r²SCAN": 0.15, "PBEsol": 0.13, "LAK": 0.17, "PBEsol+SOC": 0.08}, {"member": "H", "note": "The clean boundary has 1.84 fΩ m² in r²SCAN. In r²SCAN and PBEsol and LAK this cell or the clean one lacks the second, refined self-consistent run, so their difference is less sure. In the transmission's longer slab r²SCAN leaves a force of 0.15 eV/Å on a relaxed atom. In PBEsol+SOC the clean boundary gave no result. Its last try ran out of memory. On a GPU, at least one of this record's transmissions in that method had passed its time limit.", "r²SCAN": 0.03, "PBEsol": 0.04, "LAK": -0.02}, {"member": "O", "note": "The clean boundary has 1.84 fΩ m² in r²SCAN. In r²SCAN and PBEsol and LAK and PBEsol+SOC this cell or the clean one lacks the second, refined self-consistent run, so their difference is less sure. In the transmission's longer slab r²SCAN leaves a force of 0.15 eV/Å on a relaxed atom.", "r²SCAN": 0.01, "PBEsol": 0.02, "LAK": -0.04, "PBEsol+SOC": 0.04}, {"member": "Si", "note": "The clean boundary has 1.84 fΩ m² in r²SCAN. In r²SCAN and PBEsol and LAK and PBEsol+SOC this cell or the clean one lacks the second, refined self-consistent run, so their difference is less sure. In the transmission's longer slab r²SCAN leaves a force of 0.15 eV/Å on a relaxed atom.", "r²SCAN": 0.14, "PBEsol": 0.1, "LAK": 0.15, "PBEsol+SOC": 0.14}, {"member": "Ti", "note": "The clean boundary has 1.84 fΩ m² in r²SCAN. In r²SCAN and PBEsol and LAK and PBEsol+SOC this cell or the clean one lacks the second, refined self-consistent run, so their difference is less sure. In the transmission's longer slab r²SCAN leaves a force of 0.15 eV/Å on a relaxed atom.", "r²SCAN": 0.03, "PBEsol": 0.04, "LAK": 0.02, "PBEsol+SOC": 0.05}], "agreement": {"margin": 0.055, "all methods": {"on_each_member's_sign": {"agree": 3, "disagree": 0, "too_close_to_tell": 3}, "on_each_pair's_order": {"agree": 7, "disagree": 0, "too_close_to_tell": 8}}, "PBEsol against r²SCAN": {"on_each_member's_sign": {"agree": 3, "disagree": 0, "too_close_to_tell": 3}, "on_each_pair's_order": {"agree": 9, "disagree": 0, "too_close_to_tell": 6}, "mean_difference": -0.0133, "mean_absolute_difference_as_percent_of_the_mean_size": 26.4, "mean_absolute_difference_in_changes_between_members_as_percent_of_their_mean_size": 37.8}, "LAK against r²SCAN": {"on_each_member's_sign": {"agree": 3, "disagree": 0, "too_close_to_tell": 3}, "on_each_pair's_order": {"agree": 9, "disagree": 0, "too_close_to_tell": 6}, "mean_difference": -0.01, "mean_absolute_difference_as_percent_of_the_mean_size": 30.2, "mean_absolute_difference_in_changes_between_members_as_percent_of_their_mean_size": 45.7}, "PBEsol+SOC against r²SCAN": {"on_each_member's_sign": {"agree": 3, "disagree": 0, "too_close_to_tell": 2}, "on_each_pair's_order": {"agree": 4, "disagree": 0, "too_close_to_tell": 6}, "mean_difference": -0.002, "mean_absolute_difference_as_percent_of_the_mean_size": 26.0, "mean_absolute_difference_in_changes_between_members_as_percent_of_their_mean_size": 50.0}}}]}